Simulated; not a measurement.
{"material": "amorphous SiO₂/largely crystalline HfO₂ with an oxide layer of 75% Al and 25% Nb", "family": "dipole layers between amorphous silica and largely crystalline hafnia", "design": {"dopant": "Nb", "codopant": "Al", "share": 75}, "added_cations_1e14_per_cm2": {"Al": 5.44, "Nb": 1.81}, "method": "Learned potentials made this structure. NEP89 quenched the two films, and PET-MAD relaxed them, and then, with every mass set to 25 u, melted the middle of the stack at 5000 K, held it at 3200 K for 4.5 ps, cooled it to 1400 K in 9 ps and then to 100 K, and relaxed it. r²SCAN at 500 eV (PAW, Γ point, dipole correction) then relaxed it for up to 12 steps, towards 0.12 eV/Å. Atoms tagged 0 stayed where the potentials put them, and those tagged 2 moved as one body. The undoped stacks' and crystalline oxides' values were calculated beforehand in the DFT code, with the same PAW files. A threshold shift is the vacuum step of a blank, which is the same stack with a layer of HfO₂, less this stack's.", "check_against_measurements": "This method missed its check: for six elements, differences between mean shifts were 0.32 V off, where 0.25 was allowed and predicting no change gives 0.44. That supports a large change's direction, and not its size. The other quantities are unchecked. Measured with Al alone, in other stacks: +40 mV for each 10¹⁴/cm² (Suarez-Segovia et al., IEEE Electron Device Letters), and +0.12 V for 0.56 nm of its oxide (Zheng et al., IEEE Transactions on Electron Devices, 2022). No measured shift was compared for Nb.", "limits": "There is no silicon channel, gate metal or fixed charge, and the layer was put at the interface by hand. The potentials have no explicit long-range electrostatics. PET-MAD's energies favour large dipoles more than r²SCAN's do, so it probably exaggerates differences between layers. The slab's free faces can set its gap. The melt's height is fixed by an assumed volume for each oxide, which the added thickness mostly repeats.", "note": "This is one small glass. Its step scatters from glass to glass by 0.6 to 1.2 V, depending on the layer, so only the mean of many is a prediction. A state's shares are as the DFT code divides it among the atoms, and another division would give other shares.", "zero_of_the_shifts": "The blank only adds HfO₂ to HfO₂, which should shift nothing, yet its vacuum step lies 0.26 ± 0.05 V from that of the stack with no layer, for an unknown cause. So the zero of these shifts is unsure by about that much, and those from the blank were mostly more negative than the measured ones.", "threshold_shift_of_all_cells_V": {"mean": 0.291, "standard_error": 0.074, "cells": 128, "mean_from_the_stack_with_no_layer": 0.556}, "r2SCAN": {"vacuum_step_hafnia_less_silica_eV": -1.679, "slab_gap_eV": 4.167, "highest_filled_state_shares": {"O": 0.95, "Si": 0.0, "Hf": 0.05, "Al": 0.0, "Nb": 0.0}, "lowest_empty_state_shares": {"O": 0.33, "Si": 0.01, "Hf": 0.04, "Al": 0.01, "Nb": 0.62}, "threshold_shift_V": 0.763, "largest_force_left_eV_per_angstrom": 0.086, "dopants": {"Al": {"effective_coordination_number": 4.06, "oxygen_bond_angstrom": 1.787, "share_of_its_oxygens_on_Si": 0.39, "share_of_its_oxygens_on_Hf": 0.52}, "Nb": {"effective_coordination_number": 4.13, "oxygen_bond_angstrom": 1.872, "share_of_its_oxygens_on_Si": 0.38, "share_of_its_oxygens_on_Hf": 0.25}}, "Si_O_Si_bridges": 42, "oxygens_on_one_Si": 12, "O_O_bonds": 0}, "structure_from_the_learned_potentials": {"cell_angstrom": [10.5, 10.5, 29.0], "elements": "O O O O O O O O O O Si O O Si O Si O Si Si Si O O Si O Si Si O O O O O O O O O Si Si Si Si O O O O Si Si Si Si O O O O O O Si O Si Si Si O Si Si O O O Si O O O O O O O O O Hf O O Hf O O O O Hf Hf O Hf Hf O O O O O O O Hf Hf Hf O O O Hf O O O O Hf O O O O O Hf Hf O O O O Hf O O O Hf Hf O O Hf Hf O O O Hf O Hf O O Hf Hf O Hf O Hf O O O Al O O Al O O O O Al Nb Al O O O Al Nb O O Al O O O", "tags": "1111110101100110011011001100011111101000000011001010110101000101010000002122121222221111211211111221122111122212122222112121221122222111112122111111111111111111111111", "positions_angstrom": [[10.275, 6.828, 13.56], [6.993, 6.529, 13.039], [10.003, 10.166, 11.115], [1.549, 0.415, 9.701], [9.761, 5.25, 11.31], [2.97, 7.782, 12.736], [4.453, 9.65, 6.88], [2.099, 2.965, 13.573], [8.537, 1.467, 6.432], [8.214, 7.123, 10.615], [3.051, 6.27, 12.201], [7.376, 3.233, 5.118], [0.946, 4.693, 7.12], [2.975, 1.817, 12.791], [2.748, 0.306, 13.181], [6.876, 3.673, 9.042], [5.668, 2.308, 6.644], [6.85, 0.026, 11.978], [1.524, 1.94, 10.273], [7.638, 4.477, 6.16], [7.543, 4.66, 10.106], [6.962, 2.121, 9.485], [7.037, 1.801, 5.904], [3.736, 7.984, 8.939], [3.348, 3.897, 14.072], [0.051, 10.291, 9.589], [4.227, 7.091, 6.532], [0.634, 2.072, 6.712], [2.06, 8.692, 7.014], [9.877, 1.384, 13.479], [3.762, 5.28, 13.346], [3.791, 6.092, 10.731], [4.409, 2.692, 13.354], [0.134, 2.138, 11.13], [1.595, 5.578, 12.113], [10.15, 5.696, 7.144], [7.098, 7.545, 11.715], [1.544, 3.213, 7.45], [5.978, 0.838, 9.291], [6.539, 0.26, 5.527], [0.088, 8.867, 8.846], [5.784, 6.479, 8.509], [7.687, 3.846, 7.658], [4.573, 2.698, 7.769], [4.667, 10.37, 15.885], [4.761, 7.0, 9.751], [0.469, 8.68, 7.264], [9.09, 5.178, 6.019], [5.719, 7.653, 10.874], [5.279, 3.87, 8.684], [5.866, 0.059, 10.679], [10.352, 9.984, 6.488], [2.831, 2.122, 11.212], [9.644, 1.075, 11.895], [9.738, 0.863, 8.619], [0.083, 5.506, 12.687], [5.798, 6.813, 6.902], [8.808, 5.705, 10.112], [4.536, 1.378, 8.725], [9.944, 0.983, 7.018], [3.575, 8.362, 7.35], [3.211, 0.053, 16.735], [6.461, 5.6, 6.073], [3.272, 3.974, 15.664], [6.073, 9.755, 6.743], [6.008, 0.456, 13.244], [9.519, 5.755, 8.637], [6.605, 8.215, 6.591], [3.15, 3.108, 7.109], [6.627, 10.364, 8.159], [1.504, 2.949, 9.037], [10.481, 7.232, 6.747], [4.705, 1.422, 22.064], [1.418, 8.894, 15.038], [1.203, 8.143, 23.454], [1.2, 9.397, 21.871], [4.647, 5.202, 18.014], [6.451, 5.559, 22.353], [6.845, 7.051, 16.176], [1.205, 6.672, 22.066], [6.451, 4.184, 23.824], [8.199, 9.399, 21.871], [9.952, 5.56, 22.354], [4.704, 2.892, 23.455], [1.848, 8.128, 17.87], [4.727, 3.92, 19.802], [9.913, 1.543, 18.275], [4.757, 7.701, 18.28], [8.202, 6.674, 22.064], [10.034, 2.806, 19.903], [3.013, 5.334, 20.211], [1.206, 4.146, 21.874], [6.198, 5.376, 20.196], [6.706, 0.021, 20.196], [1.236, 3.954, 19.73], [3.021, 6.638, 18.636], [1.211, 9.225, 19.709], [2.954, 1.744, 23.881], [2.952, 4.185, 23.832], [3.012, 2.808, 19.947], [7.794, 8.936, 16.492], [9.948, 1.745, 23.881], [2.954, 6.995, 23.882], [8.507, 4.869, 15.229], [8.04, 1.116, 11.726], [6.494, 6.537, 18.597], [1.257, 5.479, 18.306], [6.452, 9.435, 23.829], [8.203, 1.427, 22.055], [4.702, 6.674, 22.062], [2.66, 0.154, 20.141], [9.95, 0.309, 22.354], [6.47, 1.385, 18.684], [6.451, 6.993, 23.88], [9.952, 6.995, 23.88], [4.708, 9.398, 21.869], [4.7, 4.147, 21.873], [2.952, 0.309, 22.354], [6.167, 2.626, 20.138], [9.994, 5.235, 20.218], [1.201, 1.422, 22.071], [4.802, 9.076, 19.82], [4.704, 8.143, 23.453], [10.103, 7.968, 19.688], [2.953, 9.436, 23.822], [8.202, 2.893, 23.45], [2.934, 1.33, 18.515], [6.541, 8.009, 20.042], [8.202, 4.151, 21.868], [6.457, 1.742, 23.878], [8.202, 8.144, 23.455], [9.951, 4.187, 23.825], [6.455, 0.307, 22.353], [4.733, 2.649, 17.936], [9.969, 0.043, 20.131], [9.893, 6.461, 18.314], [8.328, 9.218, 19.774], [10.063, 7.182, 16.5], [1.202, 2.895, 23.458], [8.112, 2.581, 18.515], [2.953, 5.557, 22.358], [9.947, 9.436, 23.826], [0.966, 10.469, 17.949], [5.816, 4.464, 15.487], [4.644, 3.947, 16.703], [8.204, 5.274, 18.501], [4.229, 9.234, 14.853], [2.841, 9.144, 13.808], [7.431, 9.036, 12.221], [9.703, 2.191, 16.255], [10.26, 4.166, 13.586], [8.985, 9.089, 15.013], [5.878, 1.903, 14.127], [9.282, 2.858, 14.576], [8.601, 3.958, 19.83], [8.31, 10.441, 18.016], [6.059, 9.871, 16.596], [8.111, 7.846, 18.202], [1.803, 9.441, 16.693], [7.019, 5.737, 14.843], [5.05, 1.423, 15.572], [7.463, 2.65, 14.229], [10.328, 7.928, 14.911], [2.966, 8.052, 20.103], [1.276, 2.518, 18.164], [4.724, 0.234, 18.743]]}, "structure_after_r2SCAN": {"cell_angstrom": [10.5, 10.5, 29.0], "elements": "O O O O O O O O O O Si O O Si O Si O Si Si Si O O Si O Si Si O O O O O O O O O Si Si Si Si O O O O Si Si Si Si O O O O O O Si O Si Si Si O Si Si O O O Si O O O O O O O O O Hf O O Hf O O O O Hf Hf O Hf Hf O O O O O O O Hf Hf Hf O O O Hf O O O O Hf O O O O O Hf Hf O O O O Hf O O O Hf Hf O O Hf Hf O O O Hf O Hf O O Hf Hf O Hf O Hf O O O Al O O Al O O O O Al Nb Al O O O Al Nb O O Al O O O", "tags": "1111110101100110011011001100011111101000000011001010110101000101010000002122121222221111211211111221122111122212122222112121221122222111112122111111111111111111111111", "positions_angstrom": [[10.427, 6.923, 13.395], [7.116, 6.604, 12.897], [10.111, 10.173, 11.127], [1.596, 0.414, 9.664], [9.734, 5.27, 11.302], [3.097, 7.787, 12.593], [4.453, 9.65, 6.88], [2.255, 2.902, 13.532], [8.537, 1.467, 6.432], [8.232, 7.165, 10.482], [3.125, 6.271, 12.077], [7.376, 3.233, 5.118], [0.946, 4.693, 7.12], [3.155, 1.84, 12.666], [2.967, 0.316, 12.984], [6.876, 3.673, 9.042], [5.668, 2.308, 6.644], [6.971, 0.081, 11.923], [1.602, 1.934, 10.244], [7.638, 4.477, 6.16], [7.538, 4.665, 10.108], [6.964, 2.123, 9.476], [7.037, 1.801, 5.904], [3.736, 7.984, 8.939], [3.47, 3.894, 13.979], [0.087, 10.299, 9.574], [4.227, 7.091, 6.532], [0.634, 2.072, 6.712], [2.06, 8.692, 7.014], [9.995, 1.433, 13.446], [3.766, 5.29, 13.248], [3.919, 6.035, 10.664], [4.568, 2.741, 13.226], [0.241, 2.148, 11.123], [1.658, 5.644, 11.873], [10.15, 5.696, 7.144], [7.158, 7.626, 11.593], [1.544, 3.213, 7.45], [5.978, 0.838, 9.291], [6.539, 0.26, 5.527], [0.088, 8.867, 8.846], [5.784, 6.479, 8.509], [7.687, 3.846, 7.658], [4.573, 2.698, 7.769], [4.936, 10.426, 15.67], [4.801, 7.028, 9.722], [0.469, 8.68, 7.264], [9.09, 5.178, 6.019], [5.742, 7.74, 10.826], [5.279, 3.87, 8.684], [5.9, 0.098, 10.698], [10.352, 9.984, 6.488], [2.945, 2.184, 11.11], [9.751, 1.091, 11.878], [9.738, 0.863, 8.619], [0.2, 5.579, 12.557], [5.798, 6.813, 6.902], [8.8, 5.71, 10.086], [4.536, 1.378, 8.725], [9.944, 0.983, 7.018], [3.575, 8.362, 7.35], [3.476, 0.152, 16.516], [6.461, 5.6, 6.073], [3.456, 4.011, 15.566], [6.073, 9.755, 6.743], [6.2, 0.52, 13.225], [9.519, 5.755, 8.637], [6.605, 8.215, 6.591], [3.15, 3.108, 7.109], [6.627, 10.364, 8.159], [1.504, 2.949, 9.037], [10.481, 7.232, 6.747], [5.023, 1.682, 21.792], [1.631, 9.026, 14.816], [1.52, 8.403, 23.182], [1.518, 9.656, 21.599], [4.918, 5.44, 17.758], [6.769, 5.818, 22.082], [7.133, 7.184, 16.026], [1.523, 6.931, 21.794], [6.769, 4.443, 23.552], [8.516, 9.658, 21.599], [10.27, 5.82, 22.082], [5.022, 3.151, 23.184], [2.094, 8.328, 17.635], [5.042, 4.161, 19.551], [10.227, 1.752, 18.1], [5.04, 7.936, 18.038], [8.52, 6.934, 21.792], [10.374, 3.062, 19.689], [3.318, 5.574, 19.95], [1.523, 4.405, 21.602], [6.503, 5.62, 19.933], [7.001, 0.27, 19.939], [1.569, 4.182, 19.46], [3.31, 6.878, 18.388], [1.513, 9.462, 19.449], [3.272, 2.003, 23.61], [3.27, 4.444, 23.56], [3.337, 3.039, 19.673], [8.14, 9.105, 16.249], [10.265, 2.005, 23.609], [3.272, 7.255, 23.61], [8.725, 4.973, 15.068], [8.158, 1.164, 11.642], [6.789, 6.792, 18.349], [1.551, 5.705, 18.038], [6.77, 9.695, 23.557], [8.52, 1.686, 21.783], [5.02, 6.933, 21.79], [2.998, 0.386, 19.841], [10.268, 0.569, 22.083], [6.782, 1.641, 18.442], [6.769, 7.252, 23.609], [10.27, 7.254, 23.608], [5.026, 9.658, 21.597], [5.017, 4.406, 21.601], [3.27, 0.569, 22.082], [6.447, 2.848, 19.906], [10.32, 5.491, 19.958], [1.519, 1.681, 21.799], [5.089, 9.326, 19.548], [5.022, 8.402, 23.182], [10.403, 8.223, 19.459], [3.27, 9.696, 23.551], [8.52, 3.153, 23.178], [3.278, 1.568, 18.224], [6.822, 8.266, 19.798], [8.52, 4.41, 21.596], [6.775, 2.002, 23.606], [8.519, 8.403, 23.183], [10.268, 4.446, 23.553], [6.772, 0.566, 22.081], [5.069, 2.89, 17.706], [10.269, 0.305, 19.873], [10.188, 6.706, 18.092], [8.613, 9.463, 19.516], [10.234, 7.481, 16.273], [1.52, 3.154, 23.186], [8.434, 2.818, 18.347], [3.271, 5.816, 22.086], [10.265, 9.696, 23.554], [1.198, 10.657, 17.678], [5.992, 4.632, 15.226], [4.887, 4.173, 16.494], [8.516, 5.504, 18.27], [4.442, 9.283, 14.658], [3.056, 9.18, 13.618], [7.551, 9.09, 12.111], [9.956, 2.396, 16.112], [10.542, 4.255, 13.507], [9.2, 9.271, 14.673], [6.083, 2.025, 14.004], [9.473, 2.997, 14.451], [8.938, 4.203, 19.581], [8.589, 10.66, 17.749], [6.346, 9.885, 16.303], [8.41, 8.061, 18.007], [2.025, 9.622, 16.447], [7.255, 5.883, 14.686], [5.31, 1.504, 15.461], [7.65, 2.782, 14.099], [10.537, 8.113, 14.649], [3.255, 8.288, 19.853], [1.587, 2.712, 17.93], [5.066, 0.458, 18.425]]}, "run_times": ["melt and quench of 2 cells with the learned potential PET-MAD, 64 runs (166 atoms): 2,433 to 7,485 s each on 4 vCPUs (AMD EPYC, Intel Xeon).", "r²SCAN relaxation, 128 runs (166 atoms): 93 to 1,123 s each on 16 vCPUs (AMD EPYC, Intel Xeon).", "HSE06 single point, 4 runs (166 atoms): 483 to 681 s each on 16 vCPUs (AMD EPYC)."]}